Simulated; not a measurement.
{"formula": "HfSnO4", "space_group": "I4_1/a", "property": "electric field gradients and quadrupole couplings", "method": {"name": "r²SCAN", "program": "dft", "known_error": "In our tests on 74 crystals, 83 quadrupole couplings of various elements lay typically 10% from the measured ones, and within 25% four times in five, though small ones can be far off."}, "notes": ["The gradients are for atoms at rest. Vzz is the tensor's principal value of largest size. A coupling is the size of eQVzz/h, for the isotope's tabulated quadrupole moment Q (Stone, IAEA, INDC(NDS)-0833, 2021).", "Spin–orbit coupling is left out, which can move the gradients at and beside Hf and Sn. In our tests it moved some heavy elements' by next to nothing, and Bi's in Bi₂Se₃ by over half.", "The remaining notes are on the crystal's structure and ground state.", "The gap in r²SCAN is typically 20 to 30% too narrow, by our tests."], "values": {"sites": {"Hf": {"Vzz_1e21_V_per_m2": 6.75, "asymmetry": 0.0, "isotope": "177Hf", "quadrupole_coupling_size_MHz": 550, "highest_NQR_line_MHz": 118}, "Sn": {"Vzz_1e21_V_per_m2": 11.8, "asymmetry": 0.0}, "O": {"Vzz_1e21_V_per_m2": 6.13, "asymmetry": 0.36, "Vzz_axis": "towards a neighbouring Sn", "isotope": "17O", "quadrupole_coupling_size_MHz": 3.8, "highest_NQR_line_MHz": 1.11}}}, "structure": {"origin_choice": 2, "cell": {"a": 5.071, "c": 10.563}, "sites": [["Hf", "4a", 0, 0.25, 0.125], ["Sn", "4b", 0, 0.25, 0.625], ["O", "16f", 0.2072, 0.02, 0.2832]], "relaxed_in": "r²SCAN", "starting_structure": "a calculated one from the Open Quantum Materials Database"}, "ground_state": {"method": "r²SCAN", "program": "dft", "energy_above_hull_meV_per_atom": 88, "magnetic_order": "none"}, "notes_on_the_results": {"notes": ["By Löwdin's projections, O's p orbital along the axis of Vzz holds 1.58 electrons, and the two across it 1.74 each on average. These counts move charge from anions to cations, so they compare only between sites with like neighbours, and to about 0.03 electron. In our tests an imbalance of under 0.2 electron followed the gradient poorly.", "The remaining notes are on the crystal's structure and ground state.", "Another structure of this formula, one from Alexandria in space group I4_1md, lies 38 meV per atom below the crystal."]}, "run_times": {"this_property": ["r²SCAN single point with electric field gradients (12 atoms, 288 k-points): 12 s on 4 vCPUs (AMD EPYC).", "r²SCAN single point (12 atoms, 288 k-points): 14 s on 4 vCPUs (AMD EPYC).", "Together these used 1.7 vCPU-minutes."]}}